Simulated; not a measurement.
{"subject": "Diffusion of one Ag adatom on bare TiC(100)", "series": ["Adatoms on bare TiC(100), in which the adatom changes", "Ag adatoms on bare faces of compounds and semiconductors, in which the substrate changes"], "substrate": "The cell has Ti₃₆C₃₆ and one adatom, in 9.17 × 9.17 Å at 90°, and is 22.0 Å high. The slab was cut from the bulk crystal, with 4 atomic layers. The lowest 2 are held at the bulk's places. Its lattice constants are r²SCAN+rVV10's. The clean slab was relaxed in each semilocal method, also from one random shake, which found nothing lower by over 0.02 eV.", "method": {"r²SCAN+rVV10": "Plane-wave PAW in the DFT code, with a cutoff of 450 eV (the middle of a smooth one), 4 × 4 k-points shifted off Γ, Gaussian smearing of 0.15 eV extrapolated to zero, and a dipole correction. Sites and saddles were run without spin, unless a test of each found a lower magnetic state. Each site and saddle is converged to 0.03 eV/Å on DFT's own forces, and each saddle's DFT curvature along its path is negative or nearly zero, unless a doubt says otherwise. Forces had an SCF tolerance of 1e-6 eV an atom, which is looser than the default. Each energy had the default, and the program's search for lower electronic states.", "rev-vdW-DF2": "Converged in the same way in the same cell, with a cutoff of 420 eV. Its points began at r²SCAN+rVV10's, and it had no search of its own for other sites or paths.", "RPBE": "Converged in the same way in the same cell, with a cutoff of 420 eV. Its points began at r²SCAN+rVV10's, and it had no search of its own for other sites or paths.", "search": "The learned potential PET-MAD-S v1.6.0 and then PET-OMAD-S v1.0.0, corrected to this case's 10 r²SCAN+rVV10 points, proposed the structures. From 6 unlike places it found 1 site and traced 1 path between sites. Exchange with the surface's atoms isn't covered. Every energy here is DFT's, but which sites a saddle joins, and the stability of each point in other directions, rest on that corrected potential.", "left_out": "The energies have no zero-point or thermal part, and no spin–orbit coupling. The cell is neutral, and the surface has no defects but those named."}, "known_errors": ["Against 87 measured barriers on flat faces, mostly of metals, r²SCAN+rVV10's median error is 26% (0.08 eV), more often too high than too low, which misses our mark of 20%. Between cases that share an adatom or a substrate and differ by over 0.1 eV, it has the right order in 169 of 186 pairs, with a mean error of 47% of the mean difference. The measurements have errors too, and those of different laboratories sometimes differ severalfold. Only 9 of them aren't on metals (Ge(001), Si(001), TiO2(110), graphene), and there the median error is 31% (0.09 eV), or 26% in PBEsol.", "Against 26 measured adsorption energies of metal atoms, nearly all on metals, r²SCAN+rVV10's median error is 26% (0.53 eV; always guessing the measured median gives 15%), and it binds too strongly in 21. That misses our mark of 10%.", "A harder search from other starts, begun on another potential, was made for 19 random cases of this sort (4 slower ones, on the less symmetric faces above all, had not ended, and may do worse). It changed 1 of 18 barriers by over 0.03 eV (+0.12 eV), and 3 more had a value in only one of the searches. Rearranged structures are only met by chance, and it met one over 0.1 eV below the usual search's lowest in 4 of those cases. In one its lowest site was 0.1 eV (3%) lower.", "Thicker or wider slabs of this sort weren't tried with an adatom."], "meanings": "An adsorption energy is from the clean slab and the free atom, and is negative where the atom binds. A barrier for hopping is the highest saddle on the lowest route that was found from the adatom's lowest site to a copy of it, less that site's energy. A structure counts as rearranged, and not as a site, if an atom of the slab has left its place, or if the adatom lies over 2 Å below where it would touch the slab from above (by covalent radii).", "energies_eV": {"barrier for hopping, in the easiest direction": {"r²SCAN+rVV10": 0.198, "rev-vdW-DF2": 0.211, "RPBE": 0.226}, "adsorption energy": {"r²SCAN+rVV10": -1.813, "rev-vdW-DF2": -1.648, "RPBE": -1.048}}, "agreement_between_methods": ["The barrier for hopping spans 0.028 eV among these 3 methods, or 13% of their mean size.", "The adsorption energy spans 0.765 eV among these 3 methods, or 51% of their mean size.", "They agree on the sign of each energy that more than one of them gives."], "rates_per_second": {"about": "At 25, 100, 250 and 400 °C, for crossing one copy of that saddle from the site that its barrier counts from, by transition-state theory with no tunnelling or recrossing. Every method takes r²SCAN+rVV10's prefactors, which treat the adatom alone, on a held slab, as a quantum harmonic oscillator. The prefactors haven't been checked against measurements, and an error of 0.1 eV in a barrier changes a rate 49-fold at 25 °C and 5.6-fold at 400 °C.", "hopping, in the easiest direction": {"prefactor": "4.7e11, 4.7e11, 4.7e11, 4.7e11 (from vibrations of 1.0, 1.0 and 4.7 THz at the site, and 2.4 and 3.9 THz across the saddle)", "r²SCAN+rVV10": "2.1e8, 9.9e8, 5.8e9, 1.5e10", "rev-vdW-DF2": "1.3e8, 6.6e8, 4.3e9, 1.2e10", "RPBE": "7.1e7, 4.1e8, 3.1e9, 9.5e9", "fastest_over_slowest": "3, 2.4, 1.9, 1.6"}}, "routes_in_r²SCAN+rVV10": {"barrier for hopping, in the easiest direction": "Routes of this height span the whole plane. On the corrected potential one of them has 1 move, of 3.1 Å, and advances by (-3.1, 0.0) Å."}, "sites_and_saddles_in_r²SCAN+rVV10": {"lowest site": {"nearest_neighbours_A": "1 C at 2.09, 4 Ti at 3.12", "height_over_the_clean_slab's_outermost_atom_A": 2.11, "most_displaced_atom_of_the_slab": "Ti, by 0.03 Å", "adatom's_Bader_charge_e": 0.18, "adatom's_Hirshfeld_moment_muB": 0.0, "change_in_the_work_function_eV": -1.0, "atoms_around_the_adatom_A": "Ag 0.00 0.00 0.00; C 0.00 0.00 -2.09; Ti -1.55 -1.55 -2.22; Ti 1.55 -1.55 -2.22; Ti -1.55 1.55 -2.22; Ti 1.55 1.55 -2.22; C 0.00 -3.06 -2.10; C -3.06 0.00 -2.10; C 0.00 3.06 -2.10; C 3.06 0.00 -2.10"}, "saddle of the hop": {"energy_over_the_lowest_site_eV": 0.198, "nearest_neighbours_A": "1 C at 2.46, 1 C at 2.47, 2 Ti at 2.67", "height_over_the_clean_slab's_outermost_atom_A": 2.01, "most_displaced_atom_of_the_slab": "C, by 0.08 Å", "adatom's_Bader_charge_e": 0.23, "adatom's_Hirshfeld_moment_muB": 0.0, "change_in_the_work_function_eV": -0.89, "adatom's_rough_share_of_the_motion_along_the_path": 0.99, "atoms_around_the_adatom_A": "Ag 0.00 0.00 0.00; C 1.52 0.00 -1.93; C -1.53 0.00 -1.93; Ti -0.01 -1.58 -2.16; Ti -0.01 1.58 -2.16; C 1.52 -3.06 -2.02; C 1.52 3.07 -2.02; C -1.53 -3.06 -2.02; C -1.53 3.07 -2.02; Ti 3.06 -1.53 -2.10; Ti 3.06 1.53 -2.10; Ti -3.07 -1.53 -2.10; Ti -3.07 1.53 -2.10"}}, "clean_surface": {"work_function_eV": {"r²SCAN+rVV10": 4.51, "rev-vdW-DF2": 4.66, "RPBE": 4.27}, "top_layer's_d_band_centre_from_the_Fermi_level_eV": {"r²SCAN+rVV10": {"Ti": 1.91}}}, "free_atom": {"moment_muB": {"r²SCAN+rVV10": 1.0, "rev-vdW-DF2": 1.0, "RPBE": 1.0}}, "run_times": ["r²SCAN+rVV10 relaxation of a clean slab (72 atoms): 227 s on 16 vCPUs (AMD EPYC).", "search for sites and paths on the learned potential PET-MAD-S v1.6.0 (73 atoms): 47 s on 8 vCPUs (Intel Xeon).", "r²SCAN+rVV10 single points that steer the search in the DFT code, 2 runs (73 atoms): 9 to 16 s each on one H100.", "search for sites and paths on the learned potential PET-OMAD-S v1.0.0, corrected to the DFT points so far, 2 runs (73 atoms): 192 to 204 s each on 8 vCPUs (AMD EPYC, Intel Xeon).", "r²SCAN+rVV10 points that settle a minimum, and its search for lower states, in the DFT code (73 atoms): 31 s on one H100.", "r²SCAN+rVV10 points that settle a saddle, and its search for lower states, in the DFT code (73 atoms): 46 s on one H100.", "r²SCAN+rVV10 single point of a clean slab, with the search for lower states, in the DFT code (72 atoms): 916 s on 16 vCPUs (Intel Xeon).", "r²SCAN+rVV10 states of a free atom in the DFT code (1 atoms): 28 s on 8 vCPUs (AMD EPYC).", "r²SCAN+rVV10 single points for the adatom's vibrations in the DFT code, 2 runs (73 atoms): 25 to 28 s each on one H100.", "rev-vdW-DF2 relaxation of a clean slab, 2 runs (72 atoms): 14 to 147 s each on 16 vCPUs (AMD EPYC).", "rev-vdW-DF2 single point of a clean slab, with the search for lower states, in the DFT code (72 atoms): 226 s on 16 vCPUs (Intel Xeon).", "rev-vdW-DF2 states of a free atom in the DFT code (1 atoms): 23 s on 8 vCPUs (AMD EPYC).", "rev-vdW-DF2 points that settle a minimum, and its search for lower states, in the DFT code (73 atoms): 28 s on one H100.", "rev-vdW-DF2 points that settle a saddle, and its search for lower states, in the DFT code (73 atoms): 37 s on one H100.", "RPBE relaxation of a clean slab, 2 runs (72 atoms): 15 to 129 s each on 16 vCPUs (AMD EPYC).", "RPBE single point of a clean slab, with the search for lower states, in the DFT code (72 atoms): 181 s on 16 vCPUs (Intel Xeon).", "RPBE states of a free atom in the DFT code (1 atoms): 10 s on 8 vCPUs (AMD EPYC).", "RPBE points that settle a minimum, and its search for lower states, in the DFT code (73 atoms): 24 s on one H100.", "RPBE points that settle a saddle, and its search for lower states, in the DFT code (73 atoms): 32 s on one H100."]}